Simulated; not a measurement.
{"formula": "C12H8Cl2CoN4S2", "space_group": "P-1", "property": "magnetic ground state among collinear orders", "method": {"name": "r²SCAN+rVV10", "program": "dft", "known_error": "On insulators without a U in our tests, it told rightly whether a magnet has a net moment or is an antiferromagnet in 124 of 135, missed measured ordered moments by 0.4 μB on average, and gave an order to 9 of 22 that really have none. Its competing phases and elements may have used any of our builds. Put on one zero, their energies agreed within 0.13 meV per atom in nine of ten, but about one magnetic run in fifty ended in another state."}, "notes": ["The moments are spins alone, and a site's is that within a sphere whose radius is about 0.4 of its atom's shortest bond.", "A label such as Co1 counts that element's sites, in the structure's order.", "Without a U, the gap in r²SCAN+rVV10 of a compound with moments on an open d shell can be several times too narrow."], "caution": "Some of these results are doubtful; see the notes after them.", "values": {"magnetic_order": "ferrimagnetic", "kind_of_order_is_decided_in_this_method": false, "net_moment_μB_per_formula_unit": 1.0, "magnetisation_T": 0.032, "site_moments_μB": {"Co1": 2.45, "Co2": -0.8, "N2": 0.03}, "list_of_orders": [{"order": "spins opposed in none of the Co1–Co1 pairs at 7.98 Å and all at 10.44 Å", "energy_meV_per_magnetic_atom": -1.9}, {"order": "parallel spins on Co1 with Co2 opposed", "energy_meV_per_magnetic_atom": -1.9}, {"order": "spins opposed in all of the Co1–Co1 pairs at 7.98 Å and all at 10.44 Å", "energy_meV_per_magnetic_atom": -1.9}, {"order": "spins opposed in all of the Co1–Co1 pairs at 7.98 Å and none at 10.44 Å", "energy_meV_per_magnetic_atom": -1.9}, {"order": "parallel spins", "energy_meV_per_magnetic_atom": 0}]}, "structure": {"cell": {"a": 7.983, "b": 9.184, "c": 10.438, "alpha": 72.77, "beta": 83.65, "gamma": 81.29}, "sites": [["Co", "1a", 0, 0, 0], ["Co", "1e", 0.5, 0.5, 0], ["C", "2i", 0.0121, 0.8648, 0.7622], ["C", "2i", 0.0355, 0.1608, 0.3521], ["C", "2i", 0.1121, 0.6454, 0.0971], ["C", "2i", 0.1932, 0.0921, 0.3969], ["C", "2i", 0.2364, 0.979, 0.217], ["C", "2i", 0.2412, 0.4274, 0.6978], ["C", "2i", 0.2853, 0.5419, 0.5838], ["C", "2i", 0.2979, 1.0019, 0.3275], ["C", "2i", 0.3075, 0.4188, 0.8175], ["C", "2i", 0.3932, 0.6429, 0.5931], ["C", "2i", 0.396, 0.8436, 0.9294], ["C", "2i", 0.4532, 0.6261, 0.7164], ["N", "2i", 0.0542, 0.7746, 0.0808], ["N", "2i", 0.0845, 0.0444, 0.1719], ["N", "2i", 0.4118, 0.516, 0.8279], ["N", "2i", 0.4554, 0.7144, 0.9624], ["H", "2i", 0.0469, 0.7667, 0.5963], ["H", "2i", 0.1329, 0.8111, 0.8028], ["H", "2i", 0.1561, 0.3471, 0.6958], ["H", "2i", 0.2751, 0.3319, 0.9088], ["H", "2i", 0.3124, 0.9064, 0.1619], ["H", "2i", 0.4244, 0.952, 0.3566], ["H", "2i", 0.4319, 0.7322, 0.5061], ["H", "2i", 0.4616, 0.2981, 0.273], ["S", "2i", 0.1914, 0.4672, 0.1208], ["S", "2i", 0.309, 0.0219, 0.8857], ["Cl", "2i", 0.2074, 0.5612, 0.4313], ["Cl", "2i", 0.2581, 0.1163, 0.541]], "relaxed_in": "r²SCAN+rVV10", "starting_structure": "a measured one from the Crystallography Open Database"}, "ground_state": {"method": "r²SCAN+rVV10", "program": "dft", "energy_above_hull_meV_per_atom": 341}, "notes_on_the_results": {"notes": ["By their coarse meshes of k-points, the list's energies can be several meV off.", "Its volume ends 6% smaller than in the measured structure from which it began. The calculation leaves out thermal and zero-point expansion.", "An atom of Co has a shortest bond of 1.88 Å, against 2.05 in the starting structure. So it may have ended in a lower spin state than the real crystal's, and then the structure, moments and gap aren't the real one's.", "The magnetic order is undecided, since the lowest states are too close to rank with confidence. One of them has opposed spins and no net moment, and the values are for another. Spins are opposed in all of the Co1–Co2 pairs at 5.61 Å and in all at 6.52 Å.", "This is the lowest state found from 18 collinear starts. The list's distances and energies, per Co, are from rougher runs with fewer k-points, on one structure close to the final one. With the two compared states relaxed and with the full k-points, the best other state lies within 0.1 meV per Co of it.", "Other spin states of Co were relaxed from the one that is given, of a net 2 μB per Co, with any net moment held. They kept its symmetry, so another distortion could lower them. The state without spin polarisation lies 857 meV per Co higher, and has no gap, so it may well need such a distortion."]}}